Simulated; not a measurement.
{"formula": "KFeMo2O8", "space_group": "P-3m1", "property": "orbital make-up of the electronic states", "method": {"name": "r²SCAN+U (U = 2.5 eV on Fe and 2.7 eV on Mo), with Löwdin's projections of the states", "program": "our DFT code", "known_error": "In our tests on eleven compounds of Cr to Ni, VASP's U, which acts on other orbitals than our DFT code's, gave the d states 1 to 9 points more of the valence edge, in one made the lowest empty state another band's, and moved the d states' centre up by up to 0.4 eV and the anion's p down by up to 0.6 in the five where those were compared, while another choice of orbitals often changes a share by 10 to 60% of itself."}, "notes": ["Our DFT code projects the states on free atoms' orbitals, made orthogonal by Löwdin's method, and our own script averages over energy, so counts and shares are approximate.", "A shell's centre is the mean energy of the middle 80% of its filled states, over all its element's atoms, and its marks are the means around their 10% and 90% points. Its count includes its share of the bonds, so a formally empty shell has one too.", "What a shell has below the lowest energy that is counted, as in the 2s bands of N, O and F, is left out, so its count can be short.", "Energies are from the valence-band top, and states are counted down to −12 eV, or −17 for K 3p. A shell may have gaps between its marks, so its centre is a mean and needn't be a level. Weight in a distant band can pull a mark far out, and the centre too.", "The U lowers the filled states of the shell that it acts on and raises the empty ones, so these figures depend on its size.", "The shares of the highest filled and the lowest empty state are means over any states that are degenerate with them. Those within 0.3 eV can differ, since a flatter band nearby can outweigh that state.", "The rest of the states lies in shells that aren't named, such as most elements' outer s, or in no orbital, as between the atoms. Most metals' empty p shells aren't projected on, so their neighbours' counts and shares take in part of that weight.", "The remaining notes are on the crystal's structure and ground state.", "In our tests on oxides, the gap in r²SCAN with a U missed measured ones by 0.5 eV on average, and was about as often too wide as too narrow.", "r²SCAN+U can choose the wrong magnetic order, or give one to a crystal that really has none."], "structure": {"cell": {"a": 5.693, "c": 7.061}, "sites": [["K", "1a", 0, 0, 0], ["Fe", "1b", 0, 0, 0.5], ["Mo", "2d", "1/3", "2/3", 0.252], ["O", "2d", "1/3", "2/3", 0.0081], ["O", "6i", 0.162, 0.838, 0.331]], "relaxed_in": "r²SCAN+U (U = 2.5 eV on Fe and 2.7 eV on Mo)", "starting_structure": "a calculated one from the Materials Project"}, "values": {"filled_shells": {"K 3p": {"electrons_per_atom": 6.0, "centre_eV": -10.79, "lower_mark_eV": -10.9, "upper_mark_eV": -10.7}, "Fe 3d": {"electrons_per_atom": 5.5, "centre_eV": -5.4, "lower_mark_eV": -6.6, "upper_mark_eV": -1.4}, "Mo 4d": {"electrons_per_atom": 3.4, "centre_eV": -3.43, "lower_mark_eV": -4.6, "upper_mark_eV": -2.3}, "O 2p": {"electrons_per_atom": 4.8, "centre_eV": -1.86, "lower_mark_eV": -4.3, "upper_mark_eV": -0.3}}, "shares_within_0.3_eV_of_the_valence_band_top_percent": {"O 2p": 93, "Fe 3d": 4, "Mo 4d": 1, "the rest": 2}, "shares_within_0.3_eV_of_the_conduction_band_bottom_percent": {"Fe 3d": 81, "Mo 4d": 9, "O 2p": 9, "the rest": 1}, "shares_of_the_highest_filled_state_percent": {"O 2p": 90, "Fe 3d": 7, "Mo 4d": 1, "the rest": 3}, "shares_of_the_lowest_empty_state_percent": {"Fe 3d": 78, "Mo 4d": 14, "O 2p": 6, "the rest": 2}}, "ground_state": {"method": "r²SCAN+U", "program": "our DFT code", "energy_above_hull_meV_per_atom": 0, "magnetic_order": "antiferromagnetic"}, "notes_on_the_results": {"notes": ["The highest energy at which K 3p holds most of the states is −10.72 eV, and the next band begins 4.10 eV above that."]}, "run_times": {"this_property": ["Our DFT code, r²SCAN+U single point with density of states (24 atoms, 5×5×5 k-mesh, 11×11×11 k-mesh for the density of states, spin-polarised): 3.8 min on 16 vCPUs (AMD EPYC)."]}}